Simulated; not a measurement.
{"formula": "Sc2Co2Al", "space_group": "Cmmm", "property": "relaxed structure and formation energy", "method": {"name": "r²SCAN", "program": "dft", "known_error": "On magnetic metals in our tests, it missed measured formation enthalpies by 0.08 eV per atom and volumes by 2% on average. Its competing phases and elements may have used any of our builds. Put on one zero, their energies agreed within 0.13 meV per atom in nine of ten, but about one magnetic run in fifty ended in another state."}, "notes": ["The hull is built from a list of measured and predicted phases of these elements, in the same method. Most of those were relaxed by a learned potential and then loosely by DFT, which in a few left the potential's cell as it was.", "In our tests the cohesive energies of 22 transition metals missed by 0.4 eV per atom on average, and a compound carries its elements' errors in proportion.", "The states at the Fermi level are averaged over about 0.1 eV.", "The formation energy is relative to hcp Sc (ferromagnetic in r²SCAN, unlike the real metal; the moments lower that metal by about 40 meV per Sc atom), ferromagnetic fcc Co (lower in r²SCAN than its usual form) and fcc Al.", "r²SCAN puts the magnetic metals Cr, Fe and Co too low in energy beside many of their compounds, so one that has been made can seem unstable, most of all where that element is among its competing phases. In our tests, the formation energies of CoSb, Co₂P, Zr₂Co, HfCo₂, FeGe, FeSi and Cr₃Si lay about 0.1 to 0.2 eV per atom above measured ones, but those of Pt's alloys with Cr or Fe (CrPt₃, FePt, FePt₃ and Fe₃Pt) lay about as far below.", "r²SCAN can give a metal moments that are too large, or that the real one lacks, and can choose the wrong order."], "structure": {"cell": {"a": 3.616, "b": 13.521, "c": 3.385}, "sites": [["Sc", "4i", 0, 0.1304, 0], ["Co", "4j", 0, 0.3037, 0.5], ["Al", "2c", 0.5, 0, 0.5]], "relaxed_in": "r²SCAN", "before_relaxation": {"source": "a guess, made by putting other elements into a structure that a learned potential had relaxed, and scaling its cell", "space_group": "Cmmm", "cell": {"a": 3.598, "b": 13.148, "c": 3.574}, "sites": [["Sc", "4i", 0, 0.1426, 0], ["Co", "4j", 0, 0.295, 0.5], ["Al", "2c", 0.5, 0, 0.5]]}}, "values": {"formation_energy_eV_per_atom": -0.294, "energy_above_hull_meV_per_atom": 112, "cohesive_energy_eV_per_atom": 4.51, "band_gap_eV": 0.0, "states_at_fermi_level_per_eV_per_atom": 0.52, "unenhanced_sommerfeld_coefficient_mJ_per_K2_per_mol_of_atoms": 1.22, "density_g_per_cm3": 4.71, "volume_Å3_per_atom": 16.55, "magnetic_order": "ferromagnetic", "kind_of_order_is_decided_in_this_method": true, "net_moment_μB_per_formula_unit": 1.68, "dimensions_of_bonding": 3, "is_polar": false, "nearest_neighbours_Å": {"Co–Co": 2.32, "Sc–Co": 2.63, "Co–Al": 2.65}, "neighbours": {"Sc": "6 Co (4 at 2.63 and 2 at 2.89 Å), 4 Al at 3.04 Å and 7 Sc at 3.38 to 3.71 Å", "Co": "2 Co at 2.32 Å (102° apart), 6 Sc (4 at 2.63 and 2 at 2.89 Å) and 1 Al at 2.65 Å", "Al": "2 Co at 2.65 Å (180° apart) and 8 Sc at 3.04 Å"}, "shortest_distances_of_other_pairs_Å": {"Al–Al": 3.38}, "lowest_mixture_of_other_formulas": [{"formula": "Sc2Co3Al", "space_group": "P6_3/mmc", "share_of_atoms": 0.45, "formation_energy_eV_per_atom": -0.382, "structure_is_from": "Alexandria"}, {"formula": "Sc3Co2Al", "space_group": "P4/mmm", "share_of_atoms": 0.4, "formation_energy_eV_per_atom": -0.393, "structure_is_from": "Alexandria"}, {"formula": "Sc6Co5Al7", "space_group": "P6_3/mcm", "share_of_atoms": 0.15, "formation_energy_eV_per_atom": -0.509, "structure_is_by_analogy": true}], "energy_above_that_mixture_meV_per_atom": 112}, "notes_on_the_results": {"notes": ["DFT reaches this structure both by itself and after a learned potential has taken the relaxation's first steps. No distortion of lower symmetry was looked for, except any that an order of spins or orbitals brings, so the crystal may be unstable against one.", "Another structure of this formula, one from OQMD in space group Immm, lies 75 meV per atom below the crystal. That structure has a formation energy of −0.369 eV per atom and 15.8 Å³ per atom, and is listed with 5 atoms in its primitive cell. On its own mesh of k-points, that structure's gap is zero in r²SCAN."]}, "run_times": {"relaxation_and_ground_state": ["The learned potential PET-OMat, first guess at the structure, which DFT may not use (5 atoms): 9 s on 4 vCPUs (AMD EPYC).", "r²SCAN single point, 12 runs: from 8 s (5 atoms, 100 k-points, spin-polarised) to 33 s (10 atoms, 270 k-points, spin-polarised, light settings) on 4 vCPUs (Intel Xeon), summing to 3.5 min.", "r²SCAN single point, 6 runs (spin-polarised): from 6 s to 32 s (both of those: 10 atoms, 288 k-points, light settings) on 16 vCPUs, summing to 94 s.", "r²SCAN relaxation, 3 runs (spin-polarised): from 8 s (10 atoms, 224 k-points, 4 steps) to 18 s (5 atoms, 540 k-points, 8 steps) on 16 vCPUs, summing to 38 s.", "r²SCAN relaxation, 2 runs (5 atoms): 17 s (448 k-points, 7 steps) and 23 s (160 k-points, spin-polarised, 9 steps) on 4 vCPUs (Intel Xeon).", "r²SCAN single point, 2 runs (10 atoms, spin-polarised, light settings): 35 s (288 k-points) and 37 s (270 k-points) on 4 vCPUs (Intel Xeon).", "r²SCAN relaxation, 2 runs (10 atoms, 240 k-points, spin-polarised, 11 steps): 2.5 to 2.6 min each on 16 vCPUs (Intel Xeon).", "r²SCAN single point with band energies (5 atoms, 1,188 k-points, bands at 412 k-points, spin-polarised): 7 s on 16 vCPUs (AMD EPYC).", "Together these used 2.4 vCPU-hours."]}}